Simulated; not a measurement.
{"formula": "Sc3AuZn", "space_group": "Cmcm", "property": "electric field gradients and quadrupole couplings", "method": {"name": "r²SCAN", "program": "dft", "known_error": "In our tests on 74 crystals, none a known magnet or with a U, 83 quadrupole couplings lay typically 10% from the measured ones, but small ones can be far off, and in four salts with nearly degenerate d orbitals Fe's Mössbauer splittings were mostly 1.6 to 3 times too large."}, "notes": ["Spin–orbit coupling is left out, which can move the gradients at and beside Au. In our tests it moved some heavy elements' by next to nothing, and Bi's in Bi₂Se₃ by over half.", "The gradients are those of the magnetic state, whose order, uneven filling of the orbitals or slight distortion can give a site a gradient or an asymmetry that the structure's symmetry forbids.", "The remaining notes are on the crystal's structure and ground state.", "r²SCAN can give a metal moments that are too large, or that the real one lacks, and can choose the wrong order."], "caution": "Some of these results are doubtful; see the notes after them.", "structure": {"cell": {"a": 4.766, "b": 17.737, "c": 4.762}, "sites": [["Sc", "4c", 0, 0.0614, 0.25], ["Sc", "4c", 0, 0.2498, 0.25], ["Sc", "4c", 0, 0.4376, 0.25], ["Au", "4c", 0, 0.6556, 0.25], ["Zn", "4c", 0, 0.8486, 0.25]], "relaxed_in": "r²SCAN", "starting_structure": "a calculated one from the Alexandria database"}, "values": {"sites": null}, "ground_state": {"method": "r²SCAN", "program": "dft", "energy_above_hull_meV_per_atom": 85, "magnetic_order": "antiferromagnetic"}, "notes_on_the_results": {"notes": ["The gradients are for atoms at rest. Vzz is the tensor's principal value of largest size, in 10²¹ V/m², and η its asymmetry. C_Q is the size of eQVzz/h, for ¹⁹⁷Au, which has spin 3/2 and Q = +547 mb (Stone, IAEA, INDC(NDS)-0833, 2021). A site's number counts its element's sites in the structure's order. None is given as a value, since a gradient at Au didn't settle.", "The gradient at Au didn't settle, since its Vzz of about −0.52 changes by 0.16 on a coarser mesh of k-points.", "Vzz at other sites: Sc1 −0.88, Sc2 +0.08, Sc3 +1.22, Zn −2.19.", "At another element's site that isn't called unsure, a coarser mesh of k-points may change the gradient by up to a quarter, or by 0.04 × 10²¹ V/m² where it is small."]}, "run_times": {"this_property": ["r²SCAN single point with electric field gradients, 2 runs (20 atoms, spin-polarised, 800 eV cutoff): 3.5 min (224 k-points) and 5.3 min (462 k-points) on 16 vCPUs (AMD EPYC)."]}}